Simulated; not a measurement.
{"formula": "NaMnF4", "space_group": "P2_1/c", "property": "phonon spectrum", "method": {"name": "harmonic phonons by finite displacements in r²SCAN+U", "program": "The DFT code for the forces and phonopy 4.13 for the interpolation, with our own scripts for the force constants and sums", "known_error": "In our tests of r²SCAN on magnetic insulators, mostly with a U, the highest optical frequency at Γ, without any longitudinal shift, was typically 1% from the measured one and at worst 35% (17 crystals), and the entropy, which lacks the spins' part, up to 22% too low (4)."}, "notes": ["The force constants are from frozen waves at 8 distinct wavevectors, on a superlattice that is at least 9 Å across.", "The LO–TO splitting is from Born charges and ε∞ found by perturbation theory with PBEsol+U, on the crystal as relaxed in PBEsol+U, with a U of 3.9 eV on Mn, so the longitudinal modes and the highest frequency are less sure than the rest.", "The optical frequencies at Γ are without the shift of the longitudinal modes.", "On a superlattice under 10 Å across the displacements may be off by 5% or more, since it has few of the long waves on which they rest.", "The sums over the modes are given whether or not the crystal survives to each temperature, and leave out anharmonicity, thermal expansion and the spins' part.", "An instability between the calculated wavevectors could be missed, as could a weak one to a uniform strain.", "The Debye temperature is that of a Debye spectrum with the same mean frequency, and can lie far from the usual one, which rests on the sound waves.", "The dispersion's lines are in the reciprocal axes of the conventional cell, and run from Γ up to the wave that doubles the primitive cell. A point with * is interpolated, which is least sure for the lowest branches, and can make a real mode imaginary. At ζ = 0 the longitudinal modes have their shift for that direction. On a superlattice under 10 Å across, a low mode with * can be off by half or more, as one was in our test of HfVGe.", "Wavevectors q are in the reciprocal axes of the conventional cell.", "The remaining notes are on the crystal's structure and ground state.", "In our tests on five chlorides and bromides, the gap in r²SCAN with a U was up to 1.5 eV too narrow. We have tested no fluoride, whose gap may be several eV too narrow.", "r²SCAN+U can choose the wrong magnetic order, or give one to a crystal that really has none."], "caution": "The crystal's structure or ground state is in some doubt; see the notes after the results.", "values": {"has_imaginary_modes": false, "highest_frequency_cm-1": 693, "optical_frequencies_at_gamma_cm-1": [43, 93, 116, 128, 146, 150, 151, 156, 185, 192, 211, 214, 219, 229, 242, 246, 251, 278, 281, 290, 293, 301, 305, 312, 320, 385, 435, 541, 542, 543, 559, 614, 617], "highest_longitudinal_frequency_at_gamma_cm-1": 692, "frequencies_at_zone_boundary_cm-1": {"q = (1/2, 0, 0)": [46, 64, 75, 103, 108, 111, 123, 133, 140, 161, 180, 183, 203, 204, 212, 215, 242, 248, 256, 258, 265, 269, 276, 293, 306, 307, 311, 312, 391, 449, 541, 543, 556, 559, 604, 692], "q = (1/2, 1/2, 1/2)": [61, 61, 96, 96, 106, 106, 124, 124, 147, 147, 171, 171, 174, 174, 226, 226, 228, 228, 247, 247, 288, 288, 293, 293, 307, 307, 324, 324, 444, 444, 546, 546, 550, 550, 628, 628], "q = (0, 0, 1/2)": [67, 67, 84, 84, 109, 109, 143, 143, 152, 152, 179, 179, 192, 192, 203, 203, 239, 239, 263, 263, 279, 279, 291, 291, 298, 298, 345, 345, 415, 415, 522, 522, 587, 587, 625, 625], "q = (0, 1/2, 0)": [73, 73, 84, 84, 106, 106, 138, 138, 149, 149, 173, 173, 190, 190, 203, 203, 255, 255, 262, 262, 283, 283, 286, 286, 305, 305, 314, 314, 425, 425, 522, 522, 585, 585, 632, 632], "q = (1/2, 0, 1/2)": [77, 77, 90, 90, 125, 125, 132, 132, 152, 152, 173, 173, 189, 189, 209, 209, 244, 244, 267, 267, 282, 282, 286, 286, 304, 304, 311, 311, 422, 422, 518, 518, 587, 587, 643, 643], "q = (1/2, 1/2, 0)": [78, 78, 95, 95, 109, 109, 130, 130, 153, 153, 167, 167, 189, 189, 202, 202, 245, 245, 258, 258, 283, 283, 289, 289, 306, 306, 309, 309, 441, 441, 514, 514, 587, 587, 632, 632], "q = (0, 1/2, 1/2)": [84, 84, 93, 93, 110, 110, 118, 118, 163, 163, 166, 166, 191, 191, 207, 207, 240, 240, 262, 262, 276, 276, 296, 296, 306, 306, 316, 316, 434, 434, 546, 546, 552, 552, 625, 625]}, "dispersion_cm-1": {"(ζ, 0, 0)": {"ζ = 0": [0, 0, 0, 43, 93, 122, 128, 146, 150, 152, 156, 188, 192, 211, 214, 220, 229, 242, 251, 267, 281, 290, 292, 299, 301, 305, 312, 320, 385, 435, 542, 543, 545, 559, 614, 694], "ζ = 1/4*": [34, 47, 49, 72, 107, 117, 122, 142, 146, 155, 165, 186, 194, 204, 216, 229, 238, 238, 256, 261, 272, 277, 287, 298, 304, 308, 310, 315, 388, 442, 541, 542, 551, 560, 609, 693], "ζ = 1/2": [46, 64, 75, 103, 108, 111, 123, 133, 140, 161, 180, 183, 203, 204, 212, 215, 242, 248, 256, 258, 265, 269, 276, 293, 306, 307, 311, 312, 391, 449, 541, 543, 556, 559, 604, 692]}, "(0, ζ, 0)": {"ζ = 0": [0, 0, 0, 43, 95, 116, 128, 147, 150, 151, 167, 185, 192, 211, 214, 219, 231, 246, 251, 262, 278, 281, 290, 293, 301, 306, 320, 353, 385, 435, 541, 543, 559, 579, 617, 651], "ζ = 1/4*": [46, 64, 66, 80, 95, 98, 121, 136, 153, 159, 164, 182, 190, 205, 209, 214, 240, 241, 264, 268, 279, 283, 285, 294, 297, 301, 317, 339, 401, 436, 529, 532, 573, 584, 620, 646], "ζ = 1/2": [73, 73, 84, 84, 106, 106, 138, 138, 149, 149, 173, 173, 190, 190, 203, 203, 255, 255, 262, 262, 283, 283, 286, 286, 305, 305, 314, 314, 425, 425, 522, 522, 585, 585, 632, 632]}, "(0, 0, ζ)": {"ζ = 0": [0, 0, 0, 43, 93, 118, 128, 146, 150, 154, 156, 186, 192, 211, 214, 228, 229, 242, 251, 253, 281, 287, 290, 301, 305, 307, 312, 374, 385, 435, 542, 543, 559, 577, 614, 636], "ζ = 1/4*": [38, 52, 63, 79, 88, 118, 122, 144, 152, 159, 161, 188, 191, 205, 213, 218, 233, 235, 250, 262, 280, 282, 289, 298, 304, 304, 322, 365, 396, 430, 529, 532, 574, 584, 617, 633], "ζ = 1/2": [67, 67, 84, 84, 109, 109, 143, 143, 152, 152, 179, 179, 192, 192, 203, 203, 239, 239, 263, 263, 279, 279, 291, 291, 298, 298, 345, 345, 415, 415, 522, 522, 587, 587, 625, 625]}}, "density_of_states": {"bin_width_cm-1": 40, "percent_of_modes": [0, 6, 11, 11, 10, 9, 12, 17, 2, 1, 4, 1, 1, 5, 5, 4, 1, 0]}, "mean_frequency_cm-1": 276, "mean_frequency_by_element_cm-1": {"Na": 197, "Mn": 301, "F": 290}, "debye_temperature_of_the_mean_frequency_K": 530, "widest_gap_cm-1": 54, "branch_groups": [{"branches": 28, "range_cm-1": [0, 374], "kinetic_energy_percent": {"F": 63, "Na": 21, "Mn": 15}}, {"branches": 2, "range_cm-1": [385, 455], "kinetic_energy_percent": {"F": 98}}, {"branches": 6, "range_cm-1": [509, 693], "kinetic_energy_percent": {"F": 72, "Mn": 27}}], "zero_point_energy_meV_per_atom": 51.4, "vibrational_free_energy_meV_per_atom": {"50 K": 51, "100 K": 49, "200 K": 37, "298 K": 15, "600 K": -88, "1000 K": -284}, "vibrational_entropy_J_per_K_mol_atoms": {"50 K": 1.9, "100 K": 6.8, "200 K": 16.7, "298 K": 24.5, "600 K": 40.4, "1000 K": 52.7}, "isochoric_heat_capacity_J_per_K_mol_atoms": {"50 K": 4.1, "100 K": 10.6, "200 K": 17.9, "298 K": 21.0, "600 K": 23.8, "1000 K": 24.5}, "isochoric_specific_heat_at_298_K_J_per_g_K": 0.819, "mean_on_site_force_constant_N_per_m": {"Na": 60, "Mn": 419, "F": 124}, "rms_displacement_along_one_axis_at_298_K_Å": {"Na": 0.127, "Mn": 0.09, "F": 0.129}, "rms_displacement_along_one_axis_at_0_K_Å": {"Na": 0.067, "Mn": 0.042, "F": 0.067}, "rms_displacement_by_axis_at_298_K_Å": {"Na": {"a": 0.132, "b": 0.132, "c": 0.13}, "Mn": {"a": 0.097, "b": 0.09, "c": 0.086}, "F": {"a": 0.131, "b": 0.135, "c": 0.127}}}, "structure": {"cell": {"a": 5.739, "b": 4.896, "c": 5.793, "beta": 108.79}, "sites": [["Na", "2a", 0, 0, 0], ["Mn", "2d", 0.5, 0, 0.5], ["F", "4e", 0.1943, 0.1551, 0.3854], ["F", "4e", 0.3762, 0.7331, 0.6629]], "relaxed_in": "r²SCAN+U (U = 1.7 eV on Mn)", "starting_structure": "a measured one from the Crystallography Open Database"}, "ground_state": {"method": "r²SCAN+U", "program": "dft", "energy_above_hull_meV_per_atom": 0, "magnetic_order": "ferromagnetic", "kind_of_order_is_decided_in_this_method": false}, "notes_on_the_results": {"notes": ["The zone's boundary is listed only where a wave doubles the cell. The softest mode there has 98% of its kinetic energy on F. F moves furthest.", "The forces are those of its calculated ferromagnetic order at 0 K.", "The remaining notes are on the crystal's structure and ground state.", "The magnetic order is undecided, since the lowest states are too close to rank with confidence.", "The gap depends on the order: in r²SCAN+U and on the same k-points, another state, with opposed spins and no net moment, has a gap that is 0.06 eV wider."]}, "run_times": {"this_property": ["r²SCAN+U single point, 91 runs (spin-polarised): from 11 s (12 atoms, 192 k-points) to 59 s (24 atoms, 96 k-points) on 16 vCPUs, summing to 46 min.", "PBEsol+U single point, 5 runs (12 atoms, spin-polarised): from 7 s (36 k-points, light settings) to 25 s (240 k-points) on 4 vCPUs (AMD EPYC), summing to 60 s.", "PBEsol+U search for the lowest filling of the orbitals, 2 runs (12 atoms, 3×3×3 k-mesh, spin-polarised, light settings): 5 s each on 4 vCPUs (AMD EPYC).", "PBEsol+U relaxation (12 atoms, 60 k-points, spin-polarised, 6 steps): 19 s on 4 vCPUs (AMD EPYC).", "PBEsol+U single point with band energies, 3 runs (12 atoms, 240 k-points, spin-polarised): from 11 s (bands at 46 k-points) to 13 s (bands at 127 k-points) on 16 vCPUs (AMD EPYC), summing to 35 s.", "PBEsol+U DFPT permittivity and Born charges with their ground state (12 atoms, 90 k-points, further k-points of its own for the field's response, spin-polarised): 18 s on 16 vCPUs (AMD EPYC).", "phonopy, phonon spectrum and thermal properties from given force constants (12 atoms): 4 s on 4 vCPUs (AMD EPYC).", "phonopy, phonon density of states from given force constants (12 atoms): 3 s on 4 vCPUs (AMD EPYC).", "phonopy, phonon dispersion from given force constants (12 atoms): 2 s on 4 vCPUs (AMD EPYC).", "Together these used 13 vCPU-hours."]}}